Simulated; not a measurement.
{"formula": "Ti2VAlC", "space_group": "P4/mmm", "property": "magnetic moments under pressure", "method": {"name": "r²SCAN, from cells of slightly less and more volume with the shape and atoms relaxed, at 0 K", "program": "dft", "known_error": "In our tests of r²SCAN on three strongly magnetic metals, the net moment's fall with pressure was within 12% of the measured one in two of them, but three times too small in YFe₂, and in 29 crystals whose d ln m/d ln V was 1 or more, another meta-GGA found no magnetic order in half, and typically differed by a factor of two in the rest."}, "notes": ["The remaining notes are on the crystal's structure and ground state.", "r²SCAN can give a metal moments that are too large, or that the real one lacks, and can choose the wrong order."], "structure": {"cell": {"a": 4.186, "c": 3.972}, "sites": [["Ti", "2e", 0, 0.5, 0.5], ["V", "1a", 0, 0, 0], ["Al", "1c", 0.5, 0.5, 0], ["C", "1b", 0, 0, 0.5]], "relaxed_in": "r²SCAN", "starting_structure": "a calculated one from the Alexandria database"}, "values": {"log_moment_slope_with_log_volume": 2.09, "hydrostatic_bulk_modulus_GPa": 165}, "ground_state": {"method": "r²SCAN", "program": "dft", "energy_above_hull_meV_per_atom": 60, "magnetic_order": "antiferromagnetic"}, "notes_on_the_results": {"notes": ["With 2% less and more volume (steps of 0.02 in ln V), and the shape and atoms relaxed, in the same magnetic order, the pressure changes by +3.43 and −3.15 GPa, which is a bulk modulus of 165 GPa. Each 1% of volume changes a by 0.32% and c by 0.36%.", "The integral of the spin density's size, which is 0.34 μB per atom, changes by −4.19% when squeezed and by +4.19% when stretched, so d ln m/d ln V is 2.09."]}, "run_times": {"this_property": ["r²SCAN relaxation in a fixed cell, 5 runs (10 atoms, 648 k-points, spin-polarised, 1 step): 7 to 26 s each on 16 vCPUs, summing to 77 s."]}}